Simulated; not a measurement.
{"formula": "V6Ni7", "space_group": "R-3m", "property": "magnetocrystalline anisotropy and orbital moments", "method": {"name": "r²SCAN with spin–orbit coupling, in the projected form, by second variation, summed by tetrahedra", "program": "dft", "known_error": "On 20 ferromagnetic metals in our tests, given their measured structures and orders, it had the measured easy direction for 16 and the anisotropy constant within a factor of two for 10, but another order can reverse its sign. r²SCAN has no unique form for spins that can tilt. On 60 random magnets with small cells, in the DFT code but with smearing, older PAW data and coarser k-meshes, the spin–orbit part in its multicollinear form, which we trust less, differed from the projected form's by a median of 21%, and had the other sign for 6. In the projected form, second variation came within 10% of self-consistent runs for 56 of the 58 of those that had both."}, "notes": ["The anisotropy field is 2K/M, the magnetic hardness is √(K/μ₀M²), and the bound on the energy product is for a coercivity as large as that field.", "The anisotropy is for 0 K, and includes the dipolar energy. We haven't tested the orbital moments against measurements.", "An element's sites are numbered as they come in the structure.", "The remaining notes are on the crystal's structure and ground state.", "r²SCAN can give a metal moments that are too large, or that the real one lacks, and can choose the wrong order.", "r²SCAN's large moments on V made several metals' volumes over 5% too large in our tests."], "structure": {"cell": {"a": 4.643, "c": 24.656}, "sites": [["V", "6c", 0, 0, 0.1658], ["V", "6c", 0, 0, 0.3502], ["V", "6c", 0, 0, 0.4549], ["Ni", "3a", 0, 0, 0], ["Ni", "18h", 0.1661, 0.8339, 0.7455]], "relaxed_in": "r²SCAN", "starting_structure": "a calculated one from the Open Quantum Materials Database"}, "values": {"anisotropy_constant_MJ_per_m3": 0.19, "anisotropy_energy_meV_per_magnetic_atom": 0.089, "easy_axis": "c", "direction_is_clear_of_the_k_point_error": true, "anisotropy_field_T": 1.6, "magnetic_hardness_parameter": 1.69, "bound_on_the_energy_product_kJ_per_m3": 16, "spin_magnetisation_T": 0.28, "orbital_moments_μB": {"spins along c": {"V1": -0.011, "V2": -0.006, "V3": -0.009, "Ni1": 0.021, "Ni2": 0.007}, "spins along a": {"V1": -0.006, "V2": -0.009, "V3": -0.004, "Ni1": 0.021, "Ni2": 0.007}}}, "ground_state": {"method": "r²SCAN", "program": "dft", "energy_above_hull_meV_per_atom": 45, "magnetic_order": "ferrimagnetic"}, "notes_on_the_results": {"notes": ["Spin–orbit coupling is added to the collinear state by second variation. In r²SCAN the spin moments within atomic spheres are V1 −0.39, V2 1.54, V3 −0.08, Ni1 0.42, Ni2 0.19 μB. The magnetic atoms are taken to be those of V2.", "The easy axis is c. Spins at right angles to it, along a, cost 0.089 meV per magnetic atom more, so K = 0.186 MJ/m³, to within about 0.038 from the k-points and how they are summed.", "In meV per magnetic atom, the energy along a less that along c is made of +0.094 from spin–orbit coupling in second variation with smearing, +0.036 from removing the smearing and −0.042 from the dipolar fields between the atoms (without a sample's shape). Half the change in each element's spin–orbit energy is V +0.022, Ni +0.070. That splits what two elements cause together equally between them, and would add up to the first part if second order were exact.", "Orbital moments are means over a site's atoms, projected on orthogonalised (Löwdin) atomic orbitals, in second variation, and positive where parallel to the atom's spin.", "The dipolar part is summed over the spin density of the run without spin–orbit coupling. It leaves out each atom's field on itself, taking an atom to be all the points that lie nearest to it. With touching spheres as the atoms, it would be −0.043 meV per magnetic atom, in place of −0.042.", "In its projected form, r²SCAN sees the spin density only along the direction that is being tested, so a tilt of the spins away from that direction has no exchange field.", "The finest k-mesh has 2,048 points. The directions' energies are summed on it by tetrahedra, which have no smearing but converge more slowly with the k-mesh. The density, the spin and orbital moments and the elements' shares have a Gaussian smearing of 0.1 eV. The PAW data and the cutoff, of 528 eV, are the defaults of the DFT code."]}, "run_times": {"this_property": ["r²SCAN single point (13 atoms, 256 k-points, spin-polarised): 27 s on 4 vCPUs (Intel Xeon).", "NumPy and SciPy, dipolar sum over the spin density: 7 s on 4 vCPUs (Intel Xeon).", "r²SCAN single point with force-theorem magnetic anisotropy, continued from the converged state (13 atoms, 256 k-points, 2,048-point k-mesh for the non-self-consistent bands, spin-polarised): 4.3 min on 4 vCPUs (Intel Xeon).", "Together these used 19 vCPU-minutes."]}}